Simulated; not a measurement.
{"layers_of": "CHC", "formula": "C2H", "series": "Only the coverage changes.", "face": "RhAl(110)", "about": "Part of a network of reactions for the thermal atomic layer deposition of RhAl on itself. The slab was cut from the crystal at rev-vdW-DF2's lattice (a = 2.990 Å), and is 6.4 Å thick, with its lowest 50% of atoms held and Al and Rh outermost. In rev-vdW-DF2 it had the lowest surface energy of 8 endings of 5 low-index faces that aren't polar, each in its smallest cell, at chemical potentials midway between those of the film's equilibria with its two neighbouring solids. In rev-vdW-DF2's tests of this slab with Cl, CO and an adatom, a finer k-mesh than the energies' moved an energy of adsorption by up to 0.04 eV (2.3%), a wider cell (where the site was the same) by 0.009 eV (0.5%), and more held layers by 0.06 eV (3.7%), where the percentages are of those energies' mean size.", "method": "Plane-wave PAW DFT in our DFT code. rev-vdW-DF2 made the structures and vibrations, from starts that learned potentials proposed, and r²SCAN+rVV10, optB88-vdW and RPBE are single points on those structures. optB88-vdW is close kin to rev-vdW-DF2, so their agreement shows little. RPBE has no dispersion, so it binds large fragments too weakly, to the slab and to each other. A star marks what is adsorbed. Energies are electronic, with no zero-point energy unless they say so. PET-MAD ran with D3 dispersion. The slab is Al32Rh32, with its lowest 32 atoms held, in a cell of 1.01 nm² by 25 Å, with a dipole correction. Its k-mesh is 2×2 shifted for structures and 3×3 for energies, which are extrapolated from a Gaussian smearing of 0.2 eV. Each energy had a search for lower electronic states. rev-vdW-DF2's also tested for a magnet, and the other methods have spin only where it found one. Each layer is the lowest that was found with every copy whole and touching the slab, and with no atom of the slab over about 1.8 Å from its site. It has to repeat with the cell, so an order that doesn't fit is missed. Copies may not come within bonding distance, of about 1.25 single bonds, except by metal, Si or B atoms, or as bare P. Nothing here tests a layer against breaking up, or against a compound of the film.", "known_errors": ["Against 9 binding energies of H, O and small molecules on Ru, Rh and Ir, derived from measurements, the mean absolute error was 0.33 eV (29% of the mean size) in rev-vdW-DF2, 0.49 (43%) in r²SCAN+rVV10, 0.33 (29%) in optB88-vdW and 0.29 (25%) in RPBE. In rev-vdW-DF2, all of them were too strong. RPBE's error is mostly that of NH₃ and two alkanes, which it binds too weakly or not at all. In rev-vdW-DF2, 7 differences between them of over 0.2 eV (0.61 on average) were 25% off, and 100% had the right sign. So rev-vdW-DF2 missed our pass mark (0.2 eV and 25%, with differences under 50% off and 85% right in sign). Trends between faces are barely tested. No measured case had a halogen, a precursor or a large ligand, or was on Mo or a compound.", "Against the 7 densest layers seen in vacuum on Ru and Rh, the mean absolute error was 0.10 of a layer (17% of the mean size) in rev-vdW-DF2, 0.14 (23%) in r²SCAN+rVV10, 0.10 (17%) in optB88-vdW and 0.08 (14%) in RPBE. Ours end where one more molecule binds by under 30 kT, partly at assumed temperatures, and Cl's and Br's were 56% and 31% too dense in rev-vdW-DF2, though slow sticking may limit the measured ones. Against 2 measured falls of binding with coverage on Ru, the mean absolute error was 0.18 eV (41% of the mean size) in rev-vdW-DF2, 0.15 (34%) in r²SCAN+rVV10, 0.18 (40%) in optB88-vdW and 0.07 (16%) in RPBE. So rev-vdW-DF2 met our pass mark (20% in the layers, and 0.2 eV and 50% in the falls). No measured case was of a large ligand, or on Mo or a compound.", "For 42 random fragments and faces, a search twice as long from another seed differed by 0.010 eV a copy on average over 216 counts (4% of their mean change with coverage), and 0.24 at worst, where no atom of the slab had moved by over 0.8 Å. Where one had, it was 0.037 eV a copy on average over 69 counts (11% of their mean change with coverage), and 0.23 at worst.", "In 54 random cases with no spin in the narrower cells, VASP's r²SCAN+rVV10 gave the changes in a copy's mean energy with coverage within 0.011 eV of this program's on average (2.4% of their mean size), and 0.05 eV at worst."], "search": "At each count the learned potential PET-MAD began 64 to 128 relaxations, of ordered and random arrangements and of changes to the lowest. Another learned potential also ranked the lowest, with short anneals. DFT relaxed up to 4 of each count, and a lower one may exist.", "reaction": "2 CH4(g) → CHC* + 3.5 H2(g)", "how_to_read": "A further copy's energy is the mean for those added since the row before. Structures have z from the clean slab's highest atom. Distances between copies leave out H. Only the last listed copy vibrates, with everything else still, and it needn't be a typical one.", "clean_face_in_rev-vdW-DF2": {"sides_Å": [[10.36, 0.0], [-3.45, 9.76]], "repeats_of_its_smallest_cell": 8, "work_function_eV": 5.05, "highest_atoms_Å": "Al 6.90 6.10 -2.19; Al 1.73 6.10 -2.19; Al 5.18 3.66 -2.19; Al 8.63 1.22 -2.19; Al 0.00 3.66 -2.19; Al 3.45 1.22 -2.19; Al 3.45 8.54 -2.19; Al -1.73 8.54 -2.19; Rh 4.32 6.10 -2.25; Rh -0.86 6.10 -2.25; Rh 2.59 3.66 -2.25; Rh 6.04 1.22 -2.25; Rh 7.77 3.66 -2.25; Rh 0.86 1.22 -2.25; Rh 0.86 8.54 -2.25; Rh 6.04 8.54 -2.25; Al 5.18 7.32 0.00; Al 0.00 7.32 0.00; Al 3.45 4.88 0.00; Al 6.91 2.44 0.00; Al -1.72 4.88 0.00; Al 1.73 2.44 0.00; Al 5.18 0.00 0.00; Al 0.00 0.00 0.00; Rh 6.04 4.88 -0.18; Rh 0.87 4.88 -0.19; Rh 4.32 2.44 -0.19; Rh 7.77 0.00 -0.19; Rh -0.86 2.44 -0.18; Rh 2.59 0.00 -0.19; Rh 2.59 7.32 -0.19; Rh -2.59 7.32 -0.19"}, "layers": [{"copies": 1, "per_nm²": 1.0, "each_further_copy_eV": {"rev-vdW-DF2": 3.07, "r²SCAN+rVV10": 3.29, "optB88-vdW": 3.1, "RPBE": 3.76, "range": "0.69 eV, 21% of their mean size (0.22 eV without RPBE)", "signs": "agree"}, "in_rev-vdW-DF2": {"copies_by_their_bonds": {"C to 1 Al and 2 Rh (×2)": 1}, "bonds_to_the_slab_Å": {"C–Al": "1.93 to 2.33", "C–Rh": "2.20 to 2.26"}, "mean_bader_charge_e": -1.2, "work_function_eV": 4.88, "largest_move_of_a_slab_atom_Å": 0.31, "the_last_copy's_wavenumbers_cm-1": "226 280 303 413 434 694 870 1490 3074", "structure_Å": "C 0.65 3.20 1.31; C -0.41 3.95 1.57; H -0.88 4.28 2.50"}}, {"copies": 2, "per_nm²": 2.0, "each_further_copy_eV": {"rev-vdW-DF2": 3.11, "r²SCAN+rVV10": 3.31, "optB88-vdW": 3.15, "RPBE": 3.79, "range": "0.68 eV, 20% of their mean size (0.20 eV without RPBE)", "signs": "agree"}, "mean_of_all_copies_eV": {"rev-vdW-DF2": 3.09, "r²SCAN+rVV10": 3.3, "optB88-vdW": 3.12, "RPBE": 3.77}, "in_rev-vdW-DF2": {"copies_by_their_bonds": {"C to 1 Al and 2 Rh (×2)": 2}, "bonds_to_the_slab_Å": {"C–Al": "1.94 to 2.38", "C–Rh": "2.19 to 2.28"}, "to_the_nearest_other_copy_Å": "3.82", "mean_bader_charge_e": -1.15, "work_function_eV": 4.69, "largest_move_of_a_slab_atom_Å": 0.26, "the_last_copy's_wavenumbers_cm-1": "229 269 308 416 433 689 865 1492 3091", "structure_Å": "C 5.91 3.22 1.29; C 4.79 3.89 1.57; H 4.32 4.20 2.51; C -0.73 4.10 1.29; C 0.39 3.43 1.58; H 0.86 3.12 2.51"}}, {"copies": 4, "per_nm²": 4.0, "each_further_copy_eV": {"rev-vdW-DF2": 3.05, "r²SCAN+rVV10": 3.2, "optB88-vdW": 3.09, "RPBE": 3.73, "range": "0.68 eV, 21% of their mean size (0.15 eV without RPBE)", "signs": "agree"}, "mean_of_all_copies_eV": {"rev-vdW-DF2": 3.07, "r²SCAN+rVV10": 3.25, "optB88-vdW": 3.11, "RPBE": 3.75}, "in_rev-vdW-DF2": {"copies_by_their_bonds": {"C to 1 Al and 2 Rh (×2)": 4}, "bonds_to_the_slab_Å": {"C–Al": "1.94 to 2.41", "C–Rh": "2.22 to 2.26"}, "to_the_nearest_other_copy_Å": "3.88", "mean_bader_charge_e": -1.13, "work_function_eV": 4.42, "largest_move_of_a_slab_atom_Å": 0.24, "the_last_copy's_wavenumbers_cm-1": "237 266 306 416 434 679 855 1495 3105", "structure_Å": "C 4.17 8.04 1.28; C 3.11 8.78 1.58; H 2.66 9.11 2.52; C 0.72 3.15 1.28; C -0.34 3.90 1.58; H -0.79 4.22 2.52; C 4.46 4.17 1.28; C 5.52 3.42 1.58; H 5.97 3.10 2.52; C -2.44 9.05 1.28; C -1.39 8.30 1.58; H -0.93 7.98 2.52"}}, {"copies": 5, "per_nm²": 4.9, "each_further_copy_eV": {"rev-vdW-DF2": 4.14, "r²SCAN+rVV10": 4.33, "optB88-vdW": 4.13, "RPBE": 5.0, "range": "0.87 eV, 20% of their mean size (0.20 eV without RPBE)", "signs": "agree"}, "mean_of_all_copies_eV": {"rev-vdW-DF2": 3.28, "r²SCAN+rVV10": 3.47, "optB88-vdW": 3.31, "RPBE": 4.0}, "in_rev-vdW-DF2": {"copies_by_their_bonds": {"C to 1 Al and 2 Rh (×2)": 3, "C to 1 Al and 2 Rh; C to 2 Rh": 2}, "bonds_to_the_slab_Å": {"C–Al": "1.90 to 2.44", "C–Rh": "2.17 to 2.30"}, "to_the_nearest_other_copy_Å": "3.20 to 3.25", "mean_bader_charge_e": -1.1, "work_function_eV": 4.28, "largest_move_of_a_slab_atom_Å": 0.37, "the_last_copy_is_bonded": "C to 1 Al and 2 Rh (×2)", "the_last_copy's_wavenumbers_cm-1": "293 303 385 415 457 706 871 1529 3051", "structure_Å": "C 6.08 3.31 1.35; C 5.09 4.13 1.63; H 4.58 4.53 2.51; C 4.20 8.03 1.39; C 3.14 8.79 1.60; H 2.60 9.17 2.46; C -0.75 4.19 1.29; C 0.30 3.45 1.58; H 0.76 3.12 2.51; C -1.10 7.81 1.35; C -2.21 8.47 1.63; H -2.75 8.81 2.51; C 4.00 0.83 1.08; C 2.95 1.57 1.40; H 2.57 1.84 2.40"}}, {"copies": 6, "per_nm²": 5.9, "each_further_copy_eV": {"rev-vdW-DF2": 4.33, "r²SCAN+rVV10": 4.56, "optB88-vdW": 4.36, "RPBE": 5.2, "range": "0.87 eV, 19% of their mean size (0.23 eV without RPBE)", "signs": "agree"}, "mean_of_all_copies_eV": {"rev-vdW-DF2": 3.46, "r²SCAN+rVV10": 3.65, "optB88-vdW": 3.48, "RPBE": 4.2}, "in_rev-vdW-DF2": {"copies_by_their_bonds": {"C to 1 Al and 2 Rh (×2)": 4, "C to 1 Al and 2 Rh; C to 2 Rh": 2}, "bonds_to_the_slab_Å": {"C–Al": "1.90 to 2.43", "C–Rh": "2.18 to 2.31"}, "to_the_nearest_other_copy_Å": "3.24 to 3.25", "mean_bader_charge_e": -1.12, "work_function_eV": 4.16, "largest_move_of_a_slab_atom_Å": 0.34, "the_last_copy_is_bonded": "C to 1 Al and 2 Rh; C to 2 Rh", "the_last_copy's_wavenumbers_cm-1": "233 278 307 436 449 658 862 1539 3144", "structure_Å": "C 4.57 4.45 1.38; C 5.64 3.71 1.61; H 6.19 3.33 2.47; C -0.64 4.43 1.36; C 0.45 3.74 1.63; H 0.98 3.39 2.51; C 4.07 7.76 1.38; C 2.99 8.50 1.61; H 2.44 8.88 2.47; C 8.08 1.63 1.12; C 9.12 0.86 1.39; H 9.49 0.55 2.37; C 4.01 0.81 1.12; C 2.96 1.58 1.39; H 2.59 1.89 2.37; C -1.08 7.78 1.36; C -2.18 8.46 1.63; H -2.71 8.81 2.51"}}, {"copies": 8, "per_nm²": 7.9, "each_further_copy_eV": {"rev-vdW-DF2": 5.04, "r²SCAN+rVV10": 5.56, "optB88-vdW": 4.84, "RPBE": 5.5, "range": "0.72 eV, 14% of their mean size (0.72 eV without RPBE)", "signs": "agree"}, "mean_of_all_copies_eV": {"rev-vdW-DF2": 3.85, "r²SCAN+rVV10": 4.13, "optB88-vdW": 3.82, "RPBE": 4.53}, "in_rev-vdW-DF2": {"copies_by_their_bonds": {"C to 1 Al and 1 Rh": 3, "C to 1 Al and 2 Rh (×2)": 2, "C to 1 Al and 1 Rh; C to 1 Al and 2 Rh": 1, "C to 1 Al and 2 Rh": 1, "C to 1 Al; C to 1 Al and 1 Rh": 1}, "bonds_to_the_slab_Å": {"C–Al": "1.91 to 2.47", "C–Rh": "1.96 to 2.40"}, "to_the_nearest_other_copy_Å": "2.74 to 3.24", "mean_bader_charge_e": -0.77, "work_function_eV": 3.78, "largest_move_of_a_slab_atom_Å": 0.31, "the_last_copy_is_bonded": "C to 1 Al; C to 1 Al and 1 Rh", "the_last_copy's_wavenumbers_cm-1": "129 134 285 313 430 521 639 1873 3318", "structure_Å": "C 4.26 3.55 1.73; C 4.33 3.91 2.90; H 4.45 4.26 3.91; C 8.19 1.90 1.23; C 7.18 1.33 1.74; H 6.41 1.23 2.50; C 4.08 0.78 1.39; C 4.31 0.30 2.52; H 4.39 -0.22 3.45; C 0.47 2.58 1.60; C 1.22 2.45 2.57; H 1.92 2.37 3.38; C -2.60 9.07 1.30; C -1.61 8.27 1.57; H -1.04 7.91 2.42; C 1.04 6.59 1.32; C 2.09 5.84 1.56; H 2.58 5.46 2.46; C 4.64 8.47 1.62; C 5.03 7.74 2.54; H 5.41 7.12 3.33; C 7.15 5.00 1.54; C 8.04 4.96 2.40; H 8.76 4.87 3.20"}}, {"copies": 9, "per_nm²": 8.9, "each_further_copy_eV": {"rev-vdW-DF2": 4.94, "r²SCAN+rVV10": 5.37, "optB88-vdW": 4.8, "RPBE": 5.71, "range": "0.91 eV, 17% of their mean size (0.57 eV without RPBE)", "signs": "agree"}, "mean_of_all_copies_eV": {"rev-vdW-DF2": 3.98, "r²SCAN+rVV10": 4.26, "optB88-vdW": 3.93, "RPBE": 4.66}, "in_rev-vdW-DF2": {"copies_by_their_bonds": {"C to 1 Al and 1 Rh": 3, "C to 1 Rh": 2, "C to 2 Al and 1 Rh (×2)": 2, "C to 1 Al and 1 Rh; C to 1 Rh": 1, "C to 1 Al; C to 1 Al and 1 Rh": 1}, "bonds_to_the_slab_Å": {"C–Al": "1.94 to 2.47", "C–Rh": "1.94 to 2.27"}, "to_the_nearest_other_copy_Å": "2.59 to 3.17", "mean_bader_charge_e": -0.72, "work_function_eV": 3.8, "largest_move_of_a_slab_atom_Å": 0.22, "the_last_copy_is_bonded": "C to 2 Al and 1 Rh (×2)", "the_last_copy's_wavenumbers_cm-1": "267 306 396 423 493 717 924 1463 3051", "structure_Å": "C 2.83 0.29 1.79; C 2.96 0.46 3.00; H 3.08 0.58 4.06; C 2.90 9.71 1.57; C 4.08 9.63 2.01; H 4.86 9.64 2.74; C 8.42 6.13 1.48; C 8.75 5.33 2.35; H 9.14 4.61 3.06; C 7.04 8.32 1.55; C 6.93 8.66 2.73; H 6.87 9.00 3.75; C 1.33 7.31 1.51; C 0.77 7.34 2.60; H 0.24 7.42 3.53; C 1.89 4.06 1.20; C 2.96 3.32 1.48; H 3.29 2.96 2.46; C -0.64 2.26 1.84; C -0.46 2.18 3.05; H -0.24 2.11 4.10; C 5.64 2.68 1.48; C 6.39 2.81 2.45; H 7.07 2.86 3.28; C 5.03 5.75 1.24; C 3.98 6.52 1.47; H 3.63 6.92 2.43"}}, {"copies": 10, "per_nm²": 9.9, "mean_of_all_copies_eV": {"rev-vdW-DF2": 4.14, "r²SCAN+rVV10": 4.46, "optB88-vdW": 4.09, "RPBE": 4.82}, "in_rev-vdW-DF2": {"copies_by_their_bonds": {"C to 1 Al and 2 Rh; C to 2 Rh": 2, "C to 1 Al and 1 Rh": 2, "C to 1 Al and 2 Rh": 2, "C to 1 Al and 1 Rh; C to 2 Al and 2 Rh": 2, "C to 1 Al": 2}, "bonds_to_the_slab_Å": {"C–Al": "1.93 to 2.41", "C–Rh": "2.01 to 2.36"}, "to_the_nearest_other_copy_Å": "2.78 to 3.03", "mean_bader_charge_e": -0.78, "work_function_eV": 3.7, "largest_move_of_a_slab_atom_Å": 0.91, "the_last_copy_is_bonded": "C to 1 Al", "the_last_copy's_wavenumbers_cm-1": "93 135 278 298 360 601 638 2011 3351", "structure_Å": "C 6.27 3.33 1.25; C 5.30 4.12 1.63; H 4.82 4.55 2.51; C 1.09 3.33 1.25; C 0.12 4.12 1.63; H -0.36 4.55 2.51; C 7.85 6.10 1.56; C 7.88 5.60 2.68; H 7.90 5.22 3.68; C 2.68 6.10 1.56; C 2.70 5.60 2.68; H 2.72 5.21 3.68; C 6.31 -0.69 1.38; C 5.75 -0.40 2.45; H 5.19 -0.34 3.36; C 1.13 -0.69 1.38; C 0.58 -0.40 2.45; H 0.01 -0.33 3.36; C 8.64 0.94 1.02; C 8.63 1.95 1.80; H 8.48 2.41 2.76; C 3.46 0.94 1.02; C 3.45 1.95 1.80; H 3.30 2.41 2.76; C 5.18 7.33 2.87; C 5.20 7.44 4.08; H 5.21 7.54 5.15; C 0.00 7.33 2.87; C 0.03 7.44 4.08; H 0.03 7.54 5.15"}}, {"copies": 11, "per_nm²": 10.9, "mean_of_all_copies_eV": {"rev-vdW-DF2": 4.24, "r²SCAN+rVV10": 4.56, "optB88-vdW": 4.19, "RPBE": 4.97}, "in_rev-vdW-DF2": {"copies_by_their_bonds": {"C to 2 Al and 1 Rh": 5, "C to 1 Al and 1 Rh; C to 2 Al and 2 Rh": 1, "C to 2 Rh": 1, "C to 1 Al; C to 1 Al and 1 Rh": 1, "C to 1 Rh": 1, "C to 1 Al and 2 Rh (×2)": 1, "C to 1 Al; C to 2 Al and 1 Rh": 1}, "bonds_to_the_slab_Å": {"C–Al": "1.90 to 2.39", "C–Rh": "1.98 to 2.20"}, "to_the_nearest_other_copy_Å": "2.55 to 3.09", "mean_bader_charge_e": -0.79, "work_function_eV": 2.83, "largest_move_of_a_slab_atom_Å": 1.59, "the_last_copy_is_bonded": "C to 1 Al; C to 2 Al and 1 Rh", "the_last_copy's_wavenumbers_cm-1": "187 211 323 358 471 509 612 1840 3341", "structure_Å": "C -0.38 5.59 1.49; C -0.67 5.77 2.67; H -1.03 6.02 3.65; C 6.77 0.83 1.41; C 6.62 1.16 2.59; H 6.51 1.43 3.62; C 6.98 6.17 0.80; C 7.16 5.04 1.45; H 7.26 4.56 2.41; C 4.93 3.51 1.53; C 4.96 3.48 2.78; H 4.97 3.49 3.85; C -0.96 2.51 1.85; C -0.52 2.54 3.03; H -0.46 2.61 4.10; C 3.86 6.69 1.37; C 4.48 6.58 2.43; H 5.08 6.37 3.29; C 5.56 9.24 1.39; C 5.87 9.18 2.58; H 6.19 9.10 3.59; C -1.86 8.30 1.82; C -1.69 8.61 2.99; H -1.52 8.95 3.99; C 2.48 1.57 1.13; C 3.64 0.96 1.42; H 4.14 0.69 2.35; C 1.60 8.00 1.50; C 1.32 8.11 2.69; H 1.04 8.24 3.72; C 1.96 4.58 1.60; C 2.15 4.25 2.79; H 2.39 4.11 3.82"}}, {"copies": 12, "per_nm²": 11.9, "mean_of_all_copies_eV": {"rev-vdW-DF2": 4.38, "r²SCAN+rVV10": 4.72, "optB88-vdW": 4.34, "RPBE": 5.15}, "in_rev-vdW-DF2": {"copies_by_their_bonds": {"C to 2 Al and 1 Rh": 8, "C to 2 Al and 2 Rh": 2, "C to 1 Rh": 1, "C to 1 Al and 2 Rh (×2)": 1}, "bonds_to_the_slab_Å": {"C–Al": "1.84 to 2.49", "C–Rh": "1.97 to 2.32"}, "to_the_nearest_other_copy_Å": "2.52 to 2.92", "mean_bader_charge_e": -0.75, "work_function_eV": 2.75, "largest_move_of_a_slab_atom_Å": 0.45, "the_last_copy_is_bonded": "C to 2 Al and 1 Rh", "the_last_copy's_wavenumbers_cm-1": "169 207 329 351 367 526 610 1924 3372", "structure_Å": "C 3.43 1.17 1.44; C 3.56 1.30 2.67; H 3.63 1.35 3.73; C 6.64 5.74 1.88; C 6.71 5.81 3.10; H 6.78 5.91 4.17; C 3.61 6.64 1.44; C 3.83 6.35 2.62; H 4.10 6.06 3.61; C 8.52 3.11 1.50; C 8.28 3.25 2.69; H 8.00 3.42 3.71; C -1.70 8.55 1.38; C -1.83 8.37 2.59; H -2.00 8.13 3.62; C -0.22 5.62 1.41; C -0.56 5.79 2.58; H -0.91 5.93 3.58; C 5.41 8.99 1.38; C 5.69 8.71 2.55; H 5.94 8.43 3.55; C 1.49 8.05 1.42; C 1.14 8.21 2.59; H 0.76 8.42 3.57; C 0.21 1.64 1.40; C 0.53 1.38 2.55; H 0.88 1.10 3.52; C 4.62 4.00 0.59; C 5.61 3.32 1.15; H 5.74 3.16 2.23; C 6.75 0.65 1.49; C 6.46 0.77 2.67; H 6.19 0.89 3.70; C 1.86 4.11 1.44; C 2.20 3.90 2.60; H 2.54 3.68 3.59"}}], "denser_layers": "With 13 copies PET-MAD's relaxations left no such layer: two copies came within bonding distance (64 starts). DFT didn't try that count. So the last row is where the search ended, and a real layer may saturate before or after it.", "unevenness": "In rev-vdW-DF2 these counts lie above patches of a thinner and a denser layer: 10 (0.22 eV a cell). Either the copies gather into islands, or the denser layer rebuilds the face, or the cell or the search missed a lower arrangement.", "lower_structures": ["In rev-vdW-DF2, with 11 in the cell, a start in which one of the slab's atoms left its site ended 1.32 eV a cell lower, so that layer is at best metastable."], "whether_the_methods_agree_on_further_copies": {"margin_eV": 0.05, "on_each_member's_sign": {"agree": 7, "disagree": 0}, "on_each_pair's_order": {"agree": 18, "disagree": 1, "too_close_to_tell": 2}}, "doubts": ["Some of these results are doubtful; see the notes after them."], "notes_on_the_results": {"doubts": ["With 10, 11 in the cell, atoms of the slab move by up to 1.6 Å, which the listed structures don't show. So those energies include a lifting of atoms or a rebuilding of the face, which wasn't searched for itself. They can lie several eV a cell above the lowest, so no further copy's energy is listed between such a row and the next."]}, "run_times": ["a search for a fragment's layers with the learned potential PET-MAD (112 atoms): 3,394 s on 16 vCPUs (AMD EPYC).", "anneals by molecular dynamics, and relaxations with a learned potential, and not DFT, 10 runs (67 to 100 atoms): 86 to 132 s each on one shared H100.", "relaxations with a learned potential, and not DFT, 10 runs (67 to 100 atoms): 1 to 3 s each on one shared H100.", "rev-vdW-DF2 relaxation of a slab in our DFT code, 41 runs (64 to 100 atoms): 21 to 196 s each on 16 vCPUs (AMD EPYC, Intel Xeon).", "rev-vdW-DF2 single point on a slab in our DFT code, with a search for lower electronic states, 12 runs (64 to 100 atoms): 12 to 348 s each on 16 vCPUs (AMD EPYC, Intel Xeon).", "r²SCAN+rVV10 single point on a slab in our DFT code, with a search for lower electronic states, 11 runs (64 to 100 atoms): 72 to 175 s each on 16 vCPUs (AMD EPYC).", "optB88-vdW single point on a slab in our DFT code, with a search for lower electronic states, 11 runs (64 to 100 atoms): 21 to 60 s each on 16 vCPUs (AMD EPYC).", "RPBE single point on a slab in our DFT code, with a search for lower electronic states, 11 runs (64 to 100 atoms): 18 to 49 s each on 16 vCPUs (AMD EPYC).", "rev-vdW-DF2 force constants of an adsorbate by finite differences in our DFT code, 10 runs (67 to 100 atoms): 238 to 316 s each on 16 vCPUs (AMD EPYC)."]}